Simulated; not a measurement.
{"property": "capture of carriers at a defect's level", "host": "α-quartz SiO₂", "formula": "SiO2", "space_group": "P3_221", "defect": "an interstitial K", "symbol": "K_i", "level": "(+1/0)", "series": ["Capture at the levels of K_i in α-quartz SiO₂", "Capture at the (+1/0) level of K_i in α-quartz SiO₂, alone and with a neighbouring defect", "Capture at the (+1/0) level of interstitials in α-quartz SiO₂", "Capture at the (+1/0) level of interstitial K, in several hosts"], "method": "Every value is calculated by DFT, and not measured, in our plane-wave PAW DFT code. Each is under its method's name: the screened hybrid HSE06; DD-r²SCAN, which is r²SCAN with a share of 1/ε∞ = 0.417 of unscreened exact exchange; the middle-range hybrid HISS; or plain r²SCAN, whose gap is too narrow. The cell has 144 sites, on r²SCAN's lattice, with one mean-value k-point and smooth cutoffs centred on 510 eV (HSE06 and HISS) and 540 eV (DD-r²SCAN and r²SCAN). Each charge's start came from a search of many sites, shapes and spins in r²SCAN and HSE06, on an earlier build. HSE06 relaxed those starts. To find two states that a downhill path joins, one charge's structure is then given the other charge and relaxed. Each method relaxed both states at those spins, and followed each along the line through the minima, with closed shells kept unpolarised. Lower electronic states were searched for at both minima's structures, and not at the other points. The points take a looser SCF tolerance than the default, which moved a test's energy by under 0.2 meV. Where the carrier leaves its orbital on the defect, the difference of the two curves is extended as a straight line. Levels have Kumagai and Oba's correction (Phys. Rev. B 89, 195205), and count from that method's own band edges. The ions beyond the cell are added, as a second vibration that a point charge displaces, to the relaxation energies, Huang–Rhys factors, light, barriers and cross-sections. Cross-sections follow Alkauskas, Yan and Van de Walle (Phys. Rev. B 90, 075202), on each method's anharmonic curves. All take HSE06's electron–phonon coupling with the bands within 26 meV of the edge, uncorrected for the cell's charge, and a point charge's Sommerfeld factor at HSE06's harmonic mean mass. That analysis is by our own code. There is no spin–orbit coupling, dispersion term, vibrational entropy or narrowing of the gap by vibrations.", "lab_check": {"result": "This kind missed most of the marks that were set before it was compared with measurements. Only its levels passed. The figures are HSE06's, mostly for Si, Ge and GaN, and no gate oxide or silicon nitride was checked.", "levels": "Passed in HSE06 and DD-r²SCAN, and missed in the other two. 55 of 57 were found, and missed by 0.13 eV on average (10% of the gap), and by up to 0.67. DD-r²SCAN's missed by 0.13, HISS's by 0.18 and r²SCAN's by 0.28. Differences within a host missed by 0.14 eV, which is 90% of their mean size, though those over 0.2 eV had the right sign in 93% of pairs. The only three in oxides (Ga₂O₃ and ZnO) were all about 0.4 eV too shallow (34 to 71% of their depth). HSE06's gaps of GaN and AlN are 8% too narrow, and the other hybrids' 5 to 16% too wide. Oxides' gaps may be further off.", "relaxation_energies": "Missed. 20 were too large by 0.17 eV on average (53% of the measured mean), as an offset and not a factor, and the other hybrids' were larger still. In GaN about 0.07 eV of that comes from how the measured ones are defined. Changes within a host were good to 28%, and those over 0.1 eV had the right sign in 96% of pairs. Ten phonon energies were 37% too low, largely as they leave out the ions beyond the cell.", "light": "Missed. All 16 energies were too low, by 0.45 eV on average (17%; DD-r²SCAN's missed by 12% and HISS's by 11%) and by up to 1.3 in ZnO, though changes over 0.2 eV within a host all had the right sign. Ten widths in GaN were within 11% on average, but their order was unreliable.", "cross_sections": "Missed badly. 30 of 44 got a value. The 16 that release under three times their relaxation energy were off by a median factor of 10, and by up to 10⁵. The other 14 were off by a median factor of about 6,000, and by up to 10¹⁰ or more, nearly all too low, as were all 7 at attractive centres.", "barriers": "Missed. The cross-sections' own had a value for only 11, which missed by 0.02 eV on average, or as much as their size. Of the 16 classical barriers on the curves, 8 were under 0.1 eV, and the rest were 0.12 to 2.3 eV. So a high barrier or a small cross-section here doesn't show that the real capture is slow."}, "known_error": "A random sample, of 69 levels of 25 defects, was repeated in HSE06 in a cell about twice as large, at one k-point. In gaps over 2 eV the levels moved by 0.3% of the gap on average, the relaxation energies by 1.5% of their mean and the barriers by 5% of theirs. In narrower gaps those were 1.3%, 7% and 27%, the last mostly in a few cases. Cross-sections typically moved under twofold, but at worst by over 10⁵ (in Ge). By the later, fuller set of those repeats, about one in nine distances between the minima, and one in seven Huang–Rhys factors, moved by 10% or more. Searching 26 crossings in all coordinates changed their barriers by about 20% of their mean, and lowered 5 by over 0.1 eV. In a small cell, VASP's HSE06 repeated 172 sums of the two relaxation energies to 0.3% of their mean in the wider gaps, and to 0.5% in the narrower. In one more it ended in another electronic state, and was 55% higher. A barrier that rests on an extended curve is rough. Searching 61 defects again, with three times the random moves, found a lower state at 7 of their 183 stable charges (4%).", "definitions": "Q is the mass-weighted distance along the straight line from the higher charge's minimum (x = 0) to the lower's (x = 1). A charge's relaxation energy is its energy at the other's structure above its own minimum. Its phonon energy is from the cell's curvature along Q about that minimum, and its Huang–Rhys factor counts the phonons in its relaxation. A barrier on the curves is the least classical energy at which the two states meet, with the carrier at its band's edge. Tunnelling or a crossing off the line can make a real activation energy far lower, and a repulsive centre's field adds to it. Marcus's is (released − λ)²/4λ, for the mean relaxation energy λ, where the two are within twofold. A capture is inverted if it releases more than the final charge's relaxation energy. Light's energies are vertical ones, between the level and that band's edge. They're given where they lie in the gap and both charges keep the carrier on the defect, and don't show that it glows. A width is at half height, for a Gaussian. It takes one vibration along the line for all those in the cell, and so is narrower than they would give wherever soft and stiff ones both take part. A cross-section is for direct capture by many phonons alone, into one final structure, and is the coefficient over √(3kT/m), with the density-of-states mass. It leaves out capture through excited or hydrogen-like states, other vibrations, Auger capture and light, so a real one can be far larger. The carrier is taken to be in its band, though many oxides trap holes by themselves. A host's atom between the sites, with an empty site beside it, has sometimes just swung aside by about 1 Å, with its bonds whole. A small v is a vacancy.", "notes_with_values_in_HSE06_unless_they_name_another_method": ["Some of these results are doubtful; see the notes after them."], "band_gap_eV": {"HSE06": 7.82, "DD-r²SCAN": 10.58, "HISS": 8.97, "r²SCAN": 6.61}, "level_above_valence_band_eV": {"HSE06": 7.48, "DD-r²SCAN": 9.32, "HISS": 8.38, "r²SCAN": 6.51}, "distance_between_the_minima_u½Å": {"HSE06": 8.97, "DD-r²SCAN": 9.92, "HISS": 9.47, "r²SCAN": 9.1}, "longest_move_of_an_atom_Å": {"HSE06": 0.87, "DD-r²SCAN": 0.87, "HISS": 0.88, "r²SCAN": 0.86}, "part_of_each_relaxation_energy_from_ions_beyond_the_cell_eV": 0.33, "states": [{"charge": 1, "net_spin_μB": 0, "structure_in_HSE06": "One K lies between the sites, with 8 O at 2.39 to 3.09 Å and 4 Si at 2.95 to 3.07 Å. Only an atom's twelve nearest neighbours are counted, and others may be as near as the last.", "relaxation_energy_eV": {"HSE06": 3.39, "DD-r²SCAN": 3.6, "HISS": 3.59, "r²SCAN": 3.31}, "phonon_energy_meV": {"HSE06": 22, "DD-r²SCAN": 21, "HISS": 22, "r²SCAN": 22}, "Huang_Rhys_factor": {"HSE06": 140.0, "DD-r²SCAN": 160.0, "HISS": 150.0, "r²SCAN": 140.0}}, {"charge": 0, "net_spin_μB": 1, "structure_in_HSE06": "One K lies between the sites, with 7 O at 2.40 to 2.77 Å and 3 Si at 2.92 to 3.01 Å.", "relaxation_is_a_rough_one_from_an_extended_curve_in": "HSE06, DD-r²SCAN, HISS and r²SCAN", "relaxation_energy_eV": {"HSE06": 3.16, "DD-r²SCAN": 3.98, "HISS": 3.87, "r²SCAN": 2.66}, "phonon_energy_meV": {"HSE06": 24, "DD-r²SCAN": 24, "HISS": 25, "r²SCAN": 23}, "Huang_Rhys_factor": {"HSE06": 120.0, "DD-r²SCAN": 160.0, "HISS": 150.0, "r²SCAN": 100.0}}], "electron_capture": {"reaction": "K_i(+1) + e⁻ → K_i(0)", "centre": "attractive", "energy_released_eV": {"HSE06": 0.34, "DD-r²SCAN": 1.26, "HISS": 0.6, "r²SCAN": 0.09}, "barrier_rests_on_an_extended_curve_in": "HSE06, DD-r²SCAN, HISS and r²SCAN", "Marcus's_barrier_eV": {"HSE06": 0.66, "DD-r²SCAN": 0.42, "HISS": 0.66, "r²SCAN": 0.7}, "absorbed_light_that_frees_the_carrier_eV": {"HSE06": 3.73, "DD-r²SCAN": 4.85, "HISS": 4.19, "r²SCAN": 3.4}, "doubts_on_the_cross_section": "An attractive centre often captures much faster through its hydrogen-like states.", "direct_multiphonon_cross_section_at_300_K_cm²": {"HSE06": 3.2e-24, "DD-r²SCAN": 1.8e-20, "HISS": "under 1e-24", "r²SCAN": 2.1e-24}, "in_HSE06": {"coupling_eV_per_u½Å": 0.1, "coupling_taken_at": "K_i(0)", "Sommerfeld_factor_at_300_K": 25.0, "coefficient_at_300_K_cm³_per_s": 5.4e-17, "cross_section_cm²": {"150 K": "under 1e-24", "450 K": 1.7e-20}}}, "hole_capture": {"reaction": "K_i(0) + h⁺ → K_i(+1)", "centre": "neutral", "energy_released_eV": {"HSE06": 7.48, "DD-r²SCAN": 9.32, "HISS": 8.38, "r²SCAN": 6.51}, "barrier_on_the_curves_eV": {"HSE06": "over 2.5", "DD-r²SCAN": "over 2.5", "HISS": "over 2.5"}, "Marcus's_barrier_eV": {"HSE06": 1.35, "DD-r²SCAN": 2.03, "HISS": 1.44, "r²SCAN": 1.04}, "emitted_light_eV": {"HSE06": 4.09, "DD-r²SCAN": 5.73, "HISS": 4.78, "r²SCAN": 3.2}, "its_width_at_0_K_eV": {"HSE06": 0.68, "DD-r²SCAN": 0.67, "HISS": 0.69, "r²SCAN": 0.67}, "direct_multiphonon_cross_section_at_300_K_cm²": {"HSE06": "under 1e-24", "DD-r²SCAN": "under 1e-24", "HISS": "under 1e-24", "r²SCAN": "under 1e-24"}, "in_HSE06": {"coupling_eV_per_u½Å": 0.02, "coupling_taken_at": "K_i(0)", "Sommerfeld_factor_at_300_K": 1.0}}, "agreement_between_methods": {"the_level_lies": {"in the gap's upper half": "HSE06, DD-r²SCAN, HISS and r²SCAN"}, "the_lower_barrier_on_the_curves_is": {"the electron's": "HSE06, DD-r²SCAN, HISS and r²SCAN"}, "the_electron's_capture_is": {"not inverted": "HSE06, DD-r²SCAN, HISS and r²SCAN"}, "the_hole's_capture_is": {"inverted": "HSE06, DD-r²SCAN, HISS and r²SCAN"}, "range_of_λ_among_the_hybrids_as_percent_of_its_mean": 14}, "atoms_in_HSE06": {"orbital_that_takes_the_carrier": "By Löwdin's projections at x = 0.62 and one k-point, which can make like atoms differ, it has 44% on Si1 (mostly p), 11% on K1 (mostly s), 8% on O5 (mostly p) and 8% on O6 (mostly p), and 10% on the half of the atoms that is furthest from the defect.", "bonds_and_near_distances_that_change_most_Å_from_+1_to_0": ["O5–K1 3.956 → 2.769", "O3–K1 3.086 → 3.830", "O4–K1 3.088 → 3.735", "O2–K1 2.659 → 2.457", "Si1–O5 1.592 → 1.745", "O1–K1 2.658 → 2.528"], "columns": "atom | place at x = 0, in Å from the defect's middle | move to x = 1, in Å | moments at x = 0 and 1, in μB | Bader charges likewise", "nearest_atoms": ["K1 | 0.00 0.00 0.00 | 0.43 -0.49 0.01 | 0.00 0.01 | 0.84 0.84", "O1 | 0.26 -2.23 1.42 | 0.00 -0.21 0.19 | 0.00 0.00 | -1.68 -1.68", "O2 | 1.80 -1.34 -1.42 | 0.24 -0.02 -0.20 | 0.00 0.02 | -1.68 -1.67", "Si1 | 2.93 -0.31 -0.84 | 0.27 -0.02 -0.04 | 0.00 0.54 | 3.34 2.61", "O3 | -1.88 2.00 1.40 | -0.09 0.12 0.05 | 0.00 0.00 | -1.67 -1.68", "O4 | -0.79 2.63 -1.41 | -0.01 0.11 0.01 | 0.00 0.00 | -1.67 -1.67", "O5 | 3.81 -1.02 0.28 | -0.77 -0.12 0.37 | 0.00 0.13 | -1.67 -1.68", "O6 | 3.79 0.20 -2.08 | -0.15 0.12 -0.29 | 0.00 0.10 | -1.67 -1.68", "O7 | 2.80 -2.89 1.83 | 0.03 -0.33 0.27 | 0.00 0.01 | -1.68 -1.67"]}, "curves_in_HSE06": {"columns": "x | Q in u½Å | the cell's energy in eV above its own minimum, of K_i(+1) | of K_i(0). Brackets mark a point that the curve leaves out, as one charge's electrons are changing their state there or before it, and a dash one that wasn't obtained.", "points": ["-0.64 | -5.73 | 2.600 | (2.692)", "-0.48 | -4.30 | 1.410 | (1.537)", "-0.33 | -2.94 | 0.623 | (0.776)", "-0.18 | -1.65 | 0.182 | (0.353)", "0.00 | 0.00 | 0.000 | (0.186)", "0.12 | 1.12 | 0.068 | (0.256)", "0.25 | 2.24 | 0.248 | (0.425)", "0.38 | 3.37 | 0.510 | (0.634)", "0.50 | 4.49 | 0.841 | (0.741)", "0.62 | 5.61 | 1.245 | 0.591", "0.75 | 6.73 | 1.738 | 0.313", "0.88 | 7.85 | 2.337 | 0.086", "1.00 | 8.97 | 3.058 | 0.000", "1.16 | 10.43 | 4.190 | 0.163", "1.31 | 11.75 | 5.417 | 0.613", "1.46 | 13.11 | 6.924 | 1.417", "1.61 | 14.48 | 8.741 | 2.630"]}, "host_crystal": {"primitive_cell_Å": ["4.9192 0.0000 0.0000", "-2.4596 4.2602 0.0000", "0.0000 0.0000 5.4160"], "supercell_matrix": [[-2, 1, 0], [-2, -3, 0], [2, 1, 2]], "nearest_image_Å": 13, "means_over_directions_in_r²SCAN": {"optical_permittivity": 2.4, "static_permittivity": 4.5, "mean_longitudinal_optical_phonon_meV": 124}, "masses_of_one_band_and_valley_in_HSE06": {"electron": {"density_of_states": 0.49, "harmonic_mean": 0.49}, "hole": {"density_of_states": 4.2, "harmonic_mean": 3.0}}}, "notes_on_the_results": {"notes_with_values_in_HSE06_unless_they_name_another_method": ["K_i(0) is never the lowest charge (a negative U), by at least 0.90 eV: +1 and -1 are equal at 6.58 eV from the valence band's edge.", "In HSE06, DD-r²SCAN, HISS and r²SCAN an atom moves by over 0.6 Å, so one straight vibration describes the change only roughly.", "A level that involves a strongly relaxed state can depend on the cell. "]}, "run_times": ["HSE06 relaxation and search for lower electronic states in our DFT code, 3 runs (145 atoms): 21 to 24 s each on one H200.", "HSE06 in our DFT code: both charges' relaxations, the points of both curves, and the searches for lower electronic states (145 atoms): 127 s on one H200.", "HSE06 relaxation of the perfect supercell, and band edges in the primitive cell, in our DFT code (144 atoms): 15 s on one H200.", "HSE06 electron–phonon couplings with the band edges in our DFT code (145 atoms): 73 s on one H200.", "DD-r²SCAN in our DFT code: both charges' relaxations, the points of both curves, and the searches for lower electronic states (145 atoms): 204 s on one H200.", "DD-r²SCAN relaxation of the perfect supercell, and band edges in the primitive cell, in our DFT code (144 atoms): 14 s on one H200.", "HISS in our DFT code: both charges' relaxations, the points of both curves, and the searches for lower electronic states (145 atoms): 252 s on one H200.", "HISS relaxation of the perfect supercell, and band edges in the primitive cell, in our DFT code (144 atoms): 24 s on one H200.", "r²SCAN in our DFT code: both charges' relaxations, the points of both curves, and the searches for lower electronic states (145 atoms): 334 s on 32 vCPUs (AMD EPYC).", "r²SCAN relaxation of the perfect supercell, and band edges in the primitive cell, in our DFT code (144 atoms): 10 s on 32 vCPUs (AMD EPYC)."]}